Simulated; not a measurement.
{"formula": "MgAu2Ga", "space_group": "P6_3/mmc", "property": "relaxed structure and formation energy", "method": {"name": "r²SCAN", "program": "our DFT code", "known_error": "On alloys and other crystals with few anions or none in our tests, it missed measured formation enthalpies by 0.05 eV per atom and volumes by 1.5% on average."}, "notes": ["A learned potential took the relaxation's first steps, and DFT finished it. No distortion of lower symmetry was looked for, except any that an order of spins or orbitals brings, so the crystal may be unstable against one.", "The values with spin–orbit coupling rest on a further run, with no atom moved. All the others leave it out. In our tests on six compounds, our DFT code and VASP differed by 0.01 eV per atom on average in the coupling's effect on the formation energy.", "The hull is built from a list of measured and predicted phases of these elements, in the same method. Most of those were relaxed by a learned potential and then loosely by DFT, which in a few left the potential's cell as it was.", "In our tests the cohesive energies of 22 transition metals missed by 0.4 eV per atom on average, and a compound carries its elements' errors in proportion.", "The states at the Fermi level are averaged over about 0.1 eV.", "The formation energy is relative to hcp Mg, fcc Au and α-Ga."], "structure": {"cell": {"a": 4.387, "c": 8.68}, "sites": [["Mg", "2c", "1/3", "2/3", 0.25], ["Au", "4f", "1/3", "2/3", 0.5896], ["Ga", "2a", 0, 0, 0]], "relaxed_in": "r²SCAN", "before_relaxation": {"source": "a measured one from the Crystallography Open Database", "space_group": "P6_3/mmc", "cell": {"a": 4.402, "c": 8.54}, "sites": [["Mg", "2c", "1/3", "2/3", 0.25], ["Au", "4f", "1/3", "2/3", 0.5884], ["Ga", "2a", 0, 0, 0]]}}, "values": {"formation_energy_eV_per_atom": -0.438, "energy_above_hull_meV_per_atom": 0, "cohesive_energy_eV_per_atom": 3.29, "band_gap_eV": 0.0, "states_at_fermi_level_per_eV_per_atom": 0.21, "unenhanced_sommerfeld_coefficient_mJ_per_K2_per_mol_of_atoms": 0.5, "density_g_per_cm3": 11.2, "volume_Å3_per_atom": 18.09, "magnetic_order": "none", "formation_energy_with_spin_orbit_eV_per_atom": -0.458, "band_gap_with_spin_orbit_eV": 0.0, "states_at_fermi_level_with_spin_orbit_per_eV_per_atom": 0.22, "dimensions_of_bonding": 3, "is_polar": false, "nearest_neighbours_Å": {"Au–Ga": 2.65, "Mg–Au": 2.89}, "neighbours": {"Mg": "8 Au (6 at 2.89 and 2 at 2.95 Å) and 6 Ga at 3.34 Å", "Au": "3 Ga at 2.65 Å, 4 Au (1 at 2.79 and 3 at 2.97 Å) and 4 Mg (3 at 2.89 and 1 at 2.95 Å)", "Ga": "6 Au at 2.65 Å and 6 Mg at 3.34 Å"}, "lowest_mixture_of_other_formulas": [{"formula": "Mg2Au3", "space_group": "I4/mmm", "share_of_atoms": 0.625, "formation_energy_eV_per_atom": -0.533, "structure_is_from": "Alexandria"}, {"formula": "AuGa2", "space_group": "Fm-3m", "share_of_atoms": 0.375, "formation_energy_eV_per_atom": -0.225, "structure_is_from": "the Materials Project"}], "energy_above_that_mixture_meV_per_atom": -21}, "measured": ["Measured at 297 K: a = 4.402 Å and c = 8.540 Å (Smetana et al., Acta Crystallographica C, 2014; COD 2019456). The relaxed volume is 0.9% larger. In the measured cell, the relaxed fractional coordinates put every atom within 0.01 Å of its measured place.", "Measured: volume 17.91 Å³/atom (297 K, diffraction)."], "notes_on_the_results": {"notes": ["Learned potentials relaxed some other structures of this formula and put them higher, and DFT didn't calculate them. The nearest is in space group Fm-3m, and is estimated to lie about 70 meV per atom higher.", "The relaxed crystal is itself among the listed phases, one from the Materials Project, and the Materials Project or the COD lists a sample in its space group.", "No lower state came from starting with parallel spins."]}, "run_times": {"relaxation_and_ground_state": ["Our DFT code, r²SCAN single point, 5 runs (8 atoms): from 7 s (256 k-points, light settings) to 21 s (256 k-points, spin-polarised, light settings) on 4 vCPUs (AMD EPYC), summing to 69 s.", "Our DFT code, r²SCAN relaxation (8 atoms, 405 k-points, 4 steps): 33 s on 4 vCPUs (AMD EPYC).", "Our DFT code, r²SCAN single point with band energies (8 atoms, 405 k-points, bands at 147 k-points): 14 s on 4 vCPUs (AMD EPYC).", "Our DFT code, r²SCAN single point with density of states (8 atoms, 196 k-points, 1,568-point k-mesh for the density of states): 9 s on 4 vCPUs (AMD EPYC).", "Our DFT code, r²SCAN+SOC single point with density of states (8 atoms, 196 k-points, 1,568-point k-mesh for the density of states): 56 s on 16 vCPUs (Intel Xeon).", "Together these used 23 vCPU-minutes."]}}